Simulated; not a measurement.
{"formula": "La2ZnPdO6", "space_group": "P2_1/c", "property": "point defect", "of": {"defect": "Pm on La's site"}, "method": {"name": "r²SCAN supercell at one k-point, searched from several starting structures in PBEsol, corrected for its size, and set against HSE06's band edges, with the 4f electrons of Pm held in the core, as many as Pm³⁺ has", "program": "VASP 6.6.1, with our DFT code for the band edges and the permittivity, and pydefect 0.10.1 for the correction", "known_error": "This sort of defect wasn't checked systematically, but donors' levels deeper than 0.1 eV were 0.4 eV from measured ones on average, and anion vacancies' 0.6 eV; any level at which the 4f shell of Pm gains or loses an electron is missing, and so is any charge that needs one; formation energies were 0.5 eV off for Schottky and Frenkel pairs, nearly all in halides, and a like calculation of neutral oxygen vacancies was 0.8 eV off."}, "notes": ["Charges from +2 to −2 were calculated, in a supercell of 80 atoms whose images lie 11.2 Å apart. There, at one mean-value k-point, away from Γ, VASP relaxed 17 defect structures with PBEsol, and then, with r²SCAN, the best at each charge that the defect held. A relaxation stops, often at its first step in the second functional, once it is predicted to gain under 4 meV more in the first or 8 meV in the second, and that gain is counted. One that runs out of steps may have up to 50 meV left. The size correction (after Kumagai and Oba) uses a static permittivity of 22 to 23 by axis.", "The 4f electrons of Pm are held in the core, so any band edge, level or trapping that they would bring is left out.", "An electron that might trap itself beside it wasn't sought. Only the nearest neighbours are listed, so longer bonds may be left out. In such a compound of Pd, HSE06's gap may be too wide as well as too narrow, and the levels' depths err with it. The edges' error also passes into the formation energies of charged states, and of those with a shallow or localised carrier.", "The remaining notes are on the crystal's structure and ground state.", "The gap of an oxide of Zn, Cd, In or tetravalent Sn in r²SCAN is often half the real one."], "caution": "Some of these results are doubtful; see the notes after them.", "values": {"host_band_gap_eV": 2.94, "stable_charges": [0], "transition_levels": [], "formation_energy_with_fermi_level_at_valence_band_top_eV": {"0": 0.12}, "formation_energy_with_fermi_level_in_mid_gap_eV": 0.12, "growth_for_these_energies": {"chemical_potentials_from_elements_at_0_K_eV": {"Pm": -7.77, "La": -7.79}, "in_equilibrium_with": ["solid ZnO from the Materials Project", "solid La₂Pd₂O₅ from the Materials Project", "solid La₂O₃ from the Materials Project", "solid Pm₂O₃ from the Materials Project"]}}, "structure": {"cell": {"a": 5.583, "b": 5.652, "c": 9.673, "beta": 125.22}, "sites": [["La", "4e", 0.2594, 0.0451, 0.7496], ["Zn", "2a", 0, 0, 0], ["Pd", "2d", 0.5, 0, 0.5], ["O", "4e", 0.169, 0.0186, 0.253], ["O", "4e", 0.2573, 0.7064, 0.0448], ["O", "4e", 0.3409, 0.213, 0.0456]], "relaxed_in": "r²SCAN", "starting_structure": "a calculated one from the Alexandria database"}, "ground_state": {"method": "r²SCAN", "program": "our DFT code", "energy_above_hull_meV_per_atom": 0, "magnetic_order": "none"}, "notes_on_the_results": {"notes": ["Aligned by the mean electrostatic potential, HSE06's valence-band top lies 0.97 eV below r²SCAN's, and its conduction-band bottom 0.30 eV above r²SCAN's, whose gap is 1.67 eV with the supercell's settings. Unless it is said below, a deep level stays put while those edges move, so its depth changes by that edge's shift.", "At a charge of 0, it has 8 O at 2.36 to 2.77 Å, where La had 8 O at 2.40 to 2.79 Å. At a charge of +1 the defect has the localised hole. 32% of its orbital is on one Pd, with 29% in all on four O nearby. The Pd's 6 bonds to O, of 2.02 Å, shorten by 0.02 Å.", "At a charge of +2 it or the atoms near it can rearrange, but the best such structure that was found misses being stable by 0.46 eV where it comes nearest: it has 9 O at 2.32 to 2.76 Å, where La had 8 O at 2.40 to 2.79 Å, and lies 0.4 Å off the site, and one O atom has moved 0.9 Å off its site, and two O have formed a bond of 1.51 Å.", "By these energies the crystal can't form from O₂ at 1000 K and 1 bar (−1.10 eV for O), so the growth that needs the least of that gas is taken, whether or not it is the best.", "The following capture's numbers are only for information, and aren't settled, since the energy of one of its two charges isn't. At a charge of +1 the defect can capture an electron from the conduction-band bottom, which frees 2.77 eV. The atoms then move, by 1.4 amu^½ Å in mass-weighted distance, and give 0.29 eV to phonons, so the emission peaks at 2.48 eV. Of that relaxation, 0.16 eV is the correction for the cell's size, mostly for the ions' polarisation beyond it. The motion and its forces are only those within the cell. By the forces that set off that motion, the phonons' mean energy is 55 meV, and so the Huang–Rhys factor is 5.3. That makes the band 0.30 eV wide at half its height in the cold, and 0.34 eV at 300 K. The two states' parabolas cross 5.3 eV up, which is the classical barrier to capture without light. Any error in HSE06's gap passes into these energies.", "A hole traps itself beside it by 0.17 eV, and in the perfect crystal by perhaps 0.15 eV, so the defect hardly binds it, and the energy and levels at a charge of +1 aren't counted.", "These numbers aren't settled, and are only for information. With the Fermi level at the valence-band top, the formation energy came out at 0.40 eV at a charge of +2 and −0.05 eV at +1. A localised carrier's energy is from an orbital of the distorted cell without it, and moves with its band edge from r²SCAN to HSE06. Counted from the valence-band top, the runs put the level (+1/0) at 0.17 eV."]}, "run_times": {"this_property": ["Our DFT code, r²SCAN single point (20 atoms, 36 k-points): 16 s on 4 vCPUs (Intel Xeon).", "Our DFT code, HSE06 single point (20 atoms, 32 k-points): 1.9 min on 16 vCPUs (Intel Xeon).", "Our DFT code, r²SCAN single point with band energies (20 atoms, 72 k-points, bands at 4 k-points): 24 s on 4 vCPUs (Intel Xeon).", "Our DFT code, r²SCAN DFPT Γ-point phonons, permittivity and Born charges with their ground state (20 atoms, 75 k-points, further k-points of its own for the field's response): 82 s on 16 vCPUs (Intel Xeon).", "pydefect, finite-size charge corrections, 24 runs: 1 to 3 s each on 4 vCPUs (AMD EPYC), summing to 46 s.", "Its runs, timed or not, include those on the perfect crystal, and any on an element, but not those behind its hull of competing phases."]}}